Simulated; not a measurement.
{"formula": "La3Y2Sn3", "space_group": "P6_3/mcm", "property": "magnetic ground state among collinear orders", "method": {"name": "r²SCAN", "program": "dft", "known_error": "On metals with no moment on V to Ni or in an f shell in our tests, it told rightly whether a magnet has a net moment or is an antiferromagnet in 4 of 7, gave moments to 7 of 18 that have no magnetic order, and made weak magnets' moments several times too large. Its competing phases and elements may have used any of our builds. Put on one zero, their energies agreed within 0.13 meV per atom in nine of ten, but about one magnetic run in fifty ended in another state."}, "notes": ["The moments are spins alone, and a site's is that within a sphere whose radius is about 0.4 of its atom's shortest bond.", "The values with spin–orbit coupling rest on a further run, with no atom moved and the spins started along c. All the others leave it out.", "The polarisation is averaged over about 0.1 eV.", "r²SCAN can give a metal moments that are too large, or that the real one lacks, and can choose the wrong order."], "caution": "Some of these results are doubtful; see the notes after them.", "structure": {"cell": {"a": 9.367, "c": 6.776}, "sites": [["La", "6g", 0.2564, 0, 0.25], ["Y", "4d", "1/3", "2/3", 0], ["Sn", "6g", 0.6075, 0, 0.25]], "relaxed_in": "r²SCAN", "starting_structure": "a calculated one from the Alexandria database"}, "values": {"magnetic_order": "ferromagnetic", "kind_of_order_is_decided_in_this_method": true, "net_moment_μB_per_formula_unit": 2.62, "magnetisation_T": 0.12, "site_moments_μB": {"La": 0.21, "Y": 0.25, "Sn": -0.06}, "spin_polarisation_at_fermi_level_percent": 20, "with_spin_orbit": {"sizes_of_spin_moments_μB": {"La": 0.21, "Y": 0.24}, "net_spin_moment_μB_per_formula_unit": 2.55}, "without_it_on_the_same_k_points": {"sizes_of_spin_moments_μB": {"La": 0.21, "Y": 0.24}, "net_spin_moment_μB_per_formula_unit": 2.55}, "list_of_orders": [{"order": "parallel spins", "energy_meV_per_magnetic_atom": 0}, {"order": "spins opposed in all of the Y–Y pairs at 3.39 Å (no moment on La)", "energy_meV_per_magnetic_atom": 16.2}, {"order": "no moments", "energy_meV_per_magnetic_atom": 33}]}, "ground_state": {"method": "r²SCAN", "program": "dft", "energy_above_hull_meV_per_atom": 15}, "notes_on_the_results": {"notes": ["By their coarse meshes of k-points, the list's energies can be several meV off.", "This is the lowest state found from nine collinear starts. The list's distances and energies, per La or Y atom, are from rougher runs with fewer k-points, on the structure relaxed from parallel spins. With the two compared states relaxed and with the full k-points, the best other state lies 14.6 meV per La or Y atom higher."]}}